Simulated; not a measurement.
{"formula": "HfV3In2C2", "space_group": "P3m1", "property": "magnetic ground state among collinear orders", "method": {"name": "r²SCAN", "program": "dft", "known_error": "On metals of V to Ni other than oxides and halides in our tests, it told rightly whether a magnet has a net moment or is an antiferromagnet in 82 of 96, made strong magnets' net moments 14% too large on average, and gave moments to 13 of 22 that have no magnetic order. Its competing phases and elements may have used any of our builds. Put on one zero, their energies agreed within 0.13 meV per atom in nine of ten, but about one magnetic run in fifty ended in another state."}, "notes": ["The moments are spins alone, and a site's is that within a sphere whose radius is about 0.4 of its atom's shortest bond.", "A label such as V1 counts that element's sites, in the structure's order.", "The values with spin–orbit coupling rest on a further run, with no atom moved and the spins started along c. All the others leave it out.", "Plain r²SCAN's moments in the antiferromagnetic metals that we tested were about right where the measured ones are large, but 1 to 2 μB too high where those are about 2 μB or less. Plain r²SCAN also gives moments, small or large, to many metals that have no magnetic order."], "caution": "Some of these results are doubtful; see the notes after them.", "structure": {"cell": {"a": 3.11, "c": 13.78}, "sites": [["Hf", "1a", 0, 0, 0], ["V", "1a", 0, 0, 0.3524], ["V", "1b", "1/3", "2/3", 0.4959], ["V", "1b", "1/3", "2/3", 0.8314], ["In", "1a", 0, 0, 0.6641], ["In", "1b", "1/3", "2/3", 0.1851], ["C", "1c", "2/3", "1/3", 0.4238], ["C", "1c", "2/3", "1/3", 0.9045]], "relaxed_in": "r²SCAN", "starting_structure": "a calculated one from the Open Quantum Materials Database"}, "values": {"magnetic_order": "antiferromagnetic", "kind_of_order_is_decided_in_this_method": false, "net_moment_μB_per_formula_unit": 0.0, "site_moments_μB": {"V1": [0.41, -0.41], "V2": [0.41, -0.41], "V3": [0.65, -0.65], "C2": [0.06, -0.06]}, "with_spin_orbit": {"sizes_of_spin_moments_μB": {"V": {"from": 0.38, "to": 0.63}}}, "without_it_on_the_same_k_points": {"sizes_of_spin_moments_μB": {"V": {"from": 0.38, "to": 0.64}}}, "list_of_orders": [{"order": "the ground state's order (spins opposed in all of the V1–V2 pairs at 2.67 Å, none of the V3–V3 pairs at 3.11 Å, all of the V2–V3 pairs at 4.62 Å and all of the V1–V3 pairs at 7.40 Å)", "energy_meV_per_magnetic_atom": -0.7}, {"order": "spins opposed in all of the V1–V2 pairs at 2.67 Å, none of the V3–V3 pairs at 3.11 Å, all of the V2–V3 pairs at 4.62 Å and none of the V1–V3 pairs at 7.40 Å", "energy_meV_per_magnetic_atom": 0}, {"order": "spins opposed in none of the V1–V2 pairs at 2.67 Å, none of the V3–V3 pairs at 3.11 Å, all of the V2–V3 pairs at 4.62 Å and all of the V1–V3 pairs at 7.40 Å (0.2 to 0.6 μB on V)", "energy_meV_per_magnetic_atom": 0.5}]}, "ground_state": {"method": "r²SCAN", "program": "dft", "energy_above_hull_meV_per_atom": 54}, "notes_on_the_results": {"notes": ["By their coarse meshes of k-points, the list's energies can be several meV off.", "The magnetic order is undecided, since the lowest states are too close to rank with confidence. One of them has a net moment of 0.8 μB per formula unit, and the values are for another. Spins are opposed in all of the V1–V2 pairs at 2.67 Å and in none of the V1–V1 pairs at 3.11 Å. The spins form alternating (001) layers, 2.0 to 7.2 Å apart. DFT often gives a metal weak moments that the real one lacks, so this one's may not be real.", "This is the lowest state found from 16 collinear starts. The list's distances and energies, per V, are from rougher runs with fewer k-points, on the structure relaxed from parallel spins. With the full k-points, and relaxed only where that promised a gain, this state lies 0.7 meV per V below the state that parallel spins led to. Relaxing this order promised next to no gain, so its structure is the one to which the parallel start relaxed. Some spins of a parallel start turned over by themselves, so there is no relaxed parallel state to compare with. The list leaves out further states, from +8.5 up."]}}